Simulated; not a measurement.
{"formula": "Co6BP", "space_group": "C2", "property": "Bader charges", "method": {"name": "r²SCAN, with Bader's analysis of the density", "program": "our DFT code", "known_error": "In our tests on over 100 crystals, our DFT code's and VASP's mean charges of an element differed by 0.01 e in the median, and by about 0.3 e at most, in perchlorates, where our DFT code's match a calculation with all the electrons."}, "notes": ["Sites are numbered by element in the order of the structure's list, and are given only where an element's atoms differ by 0.05 e or more.", "A Bader charge is not an oxidation state: in a salt it's usually smaller, and in an alloy it also counts how the atoms share the space.", "Our own script averages the atoms' charges, and gives any maximum of the density on a bond between two like atoms of a non-metal or metalloid to those atoms.", "Electrons between the atoms, as in an electride, count as an atom's unless the density has a maximum there.", "The remaining notes are on the crystal's structure and ground state.", "r²SCAN puts the magnetic metals Cr, Fe and Co too low in energy beside many of their compounds, so one that has been made can seem unstable, most of all where that element is among its competing phases.", "r²SCAN can give a metal moments that are too large, or that the real one lacks, and can choose the wrong order."], "values": {"mean_charges_e": {"Co": 0.17, "B": -0.43, "P": -0.6}, "charges_of_unlike_sites_e": {"Co1": 0.2, "Co2": 0.18, "Co3": 0.16, "Co4": 0.22, "Co5": 0.11, "Co6": 0.15}, "mean_basin_volumes_Å3": {"Co": 9.9, "B": 7.9, "P": 12.0}}, "structure": {"cell": {"a": 12.041, "b": 4.278, "c": 8.339, "beta": 132.4}, "sites": [["Co", "4c", 0.0292, 0, 0.3856], ["Co", "4c", 0.0797, 0.2333, 0.9683], ["Co", "4c", 0.1, 0.7709, 0.1928], ["Co", "4c", 0.1383, 0.4789, 0.6492], ["Co", "4c", 0.1717, 0.7484, 0.952], ["Co", "4c", 0.208, 0.2744, 0.4025], ["B", "4c", 0.0222, 0.5077, 0.3133], ["P", "4c", 0.2105, 0.9846, 0.7474]], "relaxed_in": "r²SCAN", "starting_structure": "a calculated one from the Materials Project"}, "ground_state": {"method": "r²SCAN", "program": "our DFT code", "energy_above_hull_meV_per_atom": 72, "magnetic_order": "ferromagnetic"}, "run_times": {"this_property": ["Our DFT code, r²SCAN single point with Bader charges (16 atoms, 576 k-points, spin-polarised): 5.5 min on 16 vCPUs (Intel Xeon)."]}}